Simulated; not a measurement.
{"formula": "LaCo5P2", "space_group": "Immm", "property": "magnetocrystalline anisotropy and orbital moments", "method": {"name": "r²SCAN with spin–orbit coupling, in the projected form, by second variation, summed by tetrahedra, without the spins' canting", "program": "dft", "known_error": "On 20 ferromagnetic metals in our tests, given their measured structures and orders, it had the measured easy direction for 16 and the anisotropy constant within a factor of two for 10, but another order can reverse its sign. r²SCAN has no unique form for spins that can tilt. On 60 random magnets with small cells, in the DFT code but with smearing, older PAW data and coarser k-meshes, the spin–orbit part in its multicollinear form, which we trust less, differed from the projected form's by a median of 21%, and had the other sign for 6."}, "notes": ["The anisotropy is for 0 K, and includes the dipolar energy. We haven't tested the orbital moments against measurements.", "An element's sites are numbered as they come in the structure.", "The remaining notes are on the crystal's structure and ground state.", "r²SCAN puts the magnetic metals Cr, Fe and Co too low in energy beside many of their compounds, so one that has been made can seem unstable, most of all where that element is among its competing phases.", "r²SCAN can give a metal moments that are too large, or that the real one lacks, and can choose the wrong order."], "caution": "Some of these results are doubtful; see the notes after them.", "values": {"anisotropy_constant_MJ_per_m3": 0.0065, "anisotropy_energy_meV_per_magnetic_atom": 0.0011, "hard_axis": "c", "direction_is_clear_of_the_k_point_error": false, "spin_magnetisation_T": 0.27, "orbital_moments_μB": {"spins along b": {"La": -0.012, "Co1": 0.027, "Co2": 0.052}, "spins along a": {"La": -0.011, "Co1": 0.03, "Co2": 0.04}}}, "structure": {"cell": {"a": 3.709, "b": 6.344, "c": 8.92}, "sites": [["La", "2a", 0, 0, 0], ["Co", "2d", 0.5, 0, 0.5], ["Co", "8l", 0, 0.1863, 0.3484], ["P", "4j", 0.5, 0, 0.2618]], "relaxed_in": "r²SCAN", "starting_structure": "a calculated one from the Alexandria database"}, "ground_state": {"method": "r²SCAN", "program": "dft", "energy_above_hull_meV_per_atom": 186, "magnetic_order": "ferrimagnetic"}, "notes_on_the_results": {"notes": ["Spin–orbit coupling is added to the collinear state by second variation. In r²SCAN the spin moments within atomic spheres are La −0.09, Co1 −0.42, Co2 0.83 μB. The magnetic atoms are taken to be those of Co2.", "The easiest direction comes out as b. Spins along a cost 0.0011 meV per magnetic atom more, and along c, the hardest, 0.0712. The barrier between the first two is K = 0.006 MJ/m³, to within about 0.032 from the k-points and how they are summed. K is too near its error, so which direction is easier isn't settled.", "In meV per magnetic atom, the energy along a less that along b is made of −0.0031 from spin–orbit coupling in second variation with smearing, +0.0013 from removing the smearing and +0.0028 from the dipolar fields between the atoms (without a sample's shape). Half the change in each element's spin–orbit energy is La −0.0336, Co +0.0359, P −0.0021. That splits what two elements cause together equally between them, and would add up to the first part if second order were exact.", "Orbital moments are means over a site's atoms, projected on orthogonalised (Löwdin) atomic orbitals, in second variation, and positive where parallel to the atom's spin.", "The anisotropy field 2|K|/M would be 0.061 T and the hardness 0.34, but no field, magnetic hardness or energy product is given as a value, since K's sign isn't settled.", "The elements' parts nearly cancel, so second variation may be far off a self-consistent result.", "The dipolar part is summed over the spin density of the run without spin–orbit coupling. It leaves out each atom's field on itself, taking an atom to be all the points that lie nearest to it. With touching spheres as the atoms, it would be +0.0026 meV per magnetic atom, in place of +0.0028.", "In its projected form, r²SCAN sees the spin density only along the direction that is being tested, so a tilt of the spins away from that direction has no exchange field. Symmetry lets the spins cant when they lie along some of these directions. The projected form leaves out the energy of that canting, which can exceed the whole anisotropy, and reverse its sign.", "The finest k-mesh has 2,880 points. The directions' energies are summed on it by tetrahedra, which have no smearing but converge more slowly with the k-mesh. The density, the spin and orbital moments and the elements' shares have a Gaussian smearing of 0.1 eV. The PAW data and the cutoff, of 561 eV, are the defaults of the DFT code."]}, "run_times": {"this_property": ["r²SCAN single point (8 atoms, 360 k-points, spin-polarised): 30 s on 4 vCPUs (Intel Xeon).", "NumPy and SciPy, dipolar sum over the spin density: 4 s on 4 vCPUs (Intel Xeon).", "r²SCAN single point with force-theorem magnetic anisotropy, continued from the converged state (8 atoms, 360 k-points, 2,880-point k-mesh for the non-self-consistent bands, spin-polarised): 3.3 min on 4 vCPUs (Intel Xeon).", "Together these used 15 vCPU-minutes."]}}